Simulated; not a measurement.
{"material": "amorphous In₆₈Ga₃₂ oxide", "family": "amorphous oxide semiconductors", "design": {"base": "In", "second": "Ga", "second_percent": 32, "third": null, "third_percent": 0, "fourth": null, "fourth_percent": 0}, "nominal_atomic_percent": {"Ga": 12.8, "In": 27.2, "O": 60.0}, "method": "One cell of this glass, which learned potentials quenched from the melt and DFT then relaxed. One cell's values scatter about the glass's. Springs kept the hot anions from pairing. So fast a quench leaves more disorder than a real glass has, and the composition may really crystallise or unmix. VASP then calculated the cells in r²SCAN+rVV10 at one k-point, without spin. A cell counts as relaxed if no force is over 0.15 eV/Å. A learned potential proposes how the ions follow a strain or a field, and directions in which it slides are pinned. That can leave one cell's modulus a fifth too high. The moduli are Voigt's averages, an upper bound. Neighbours are counted within 1.32 times the cation's usual distance to its three nearest anions, and their means are over the cations. The mean bond length averages each kind of bond's median. The formation energy is from the elements' crystals and molecules, whose runs had their own cutoff and k-meshes, with no correction. The electrons' responses are plain r²SCAN's. The spectrum is of independent electrons on a finer mesh, with the empty bands raised by HSE06's shift. Tauc's line is fitted where α is 30,000 to 200,000 per cm, and no gap is given where it ends well below the cells' lowest transitions. The index is at 633 nm, from ε∞ in a finite field, with that spectrum's dispersion.", "check_against_measurements": {"summary": "Against measurements on dense films and bulk glasses of oxides and oxynitrides, this method's mean error, and its root-mean-square error in a change, were: density 1% low and 5% (45 cases); Young's modulus 18% low and 21% (29 cases); index 1% high and 3% (34 cases); dielectric constant κ 3% low and 37% (76 cases); Tauc gap 13% low and 23% (31 cases, and 1 with no value). Over amorphous materials of all sorts, they were 1% high and 2% for 50 bond lengths, and 1% high and 13% for 53 coordination numbers. No formation energy or thermal conductivity was compared.", "properties": {"density": {"bar": "met", "least_change_taken_as_resolved": "12%"}, "Young's modulus": {"bar": "missed, with an error in a change of 21% (23% among films), against a bar of 11% and 64% for predicting no change", "least_change_taken_as_resolved": "26%"}, "refractive index": {"bar": "missed, with an error in a change of 4.1% among films, against a bar of 3.5% and 19% for predicting no change", "least_change_taken_as_resolved": "7%"}, "dielectric constant κ": {"bar": "missed, with an error in a change of 37% (45% among films), against a bar of 15% and 90% for predicting no change", "least_change_taken_as_resolved": "57%"}, "mean bond length": {"bar": "missed, with an error in a change of 2.7% among films, against a bar of 2% and 22% for predicting no change", "least_change_taken_as_resolved": "4%"}, "mean coordination number": {"bar": "missed, with an error in a change of 13% (15% among films), against a bar of 10% and 69% for predicting no change", "least_change_taken_as_resolved": "17%"}}}, "atoms_in_the_cell": {"Ga": 13, "In": 27, "O": 60}, "density_g_per_cm3": 6.323, "youngs_modulus_gpa": 106.737, "mean_coordination": 5.175, "mean_bond_length_angstrom": 2.073, "formation_energy_ev_per_atom": -1.829, "static_dielectric_constant": 14.122, "bulk_modulus_gpa": 97.194, "shear_modulus_gpa": 40.524, "hse06_gap_between_levels_at_gamma_ev": 2.147, "failures": [], "structure_from_the_learned_potential": {"cubic_cell_side_angstrom": 10.95, "positions_angstrom": {"Ga": [[1.373, 2.557, 10.459], [0.6, 2.556, 7.018], [0.124, 0.102, 8.799], [0.305, 4.162, 4.859], [0.495, 5.268, 7.996], [2.229, 6.173, 5.719], [8.795, 0.746, 1.325], [7.417, 8.865, 0.466], [1.777, 9.003, 4.261], [10.254, 7.711, 5.142], [0.42, 2.492, 2.225], [4.766, 6.835, 0.09], [3.161, 1.489, 2.156]], "In": [[10.817, 0.407, 4.448], [5.728, 5.015, 4.999], [9.309, 3.37, 9.824], [2.605, 10.192, 7.094], [8.403, 5.899, 6.562], [8.184, 9.608, 6.412], [6.705, 3.67, 8.184], [5.303, 9.247, 8.653], [6.13, 2.9, 2.837], [7.681, 0.526, 9.068], [10.209, 8.304, 9.029], [10.284, 5.207, 1.508], [3.79, 9.189, 2.172], [6.238, 10.887, 3.7], [2.208, 9.989, 10.473], [7.574, 6.129, 10.165], [4.354, 3.933, 10.791], [3.267, 2.123, 4.978], [4.15, 1.792, 8.318], [7.562, 6.542, 2.884], [10.54, 8.776, 1.891], [1.745, 6.824, 10.635], [5.52, 0.595, 0.486], [5.195, 7.992, 5.4], [2.86, 4.88, 2.587], [4.362, 5.932, 7.937], [8.272, 2.21, 5.789]], "O": [[4.045, 8.631, 7.08], [10.202, 1.049, 2.464], [8.65, 4.717, 0.344], [1.64, 5.339, 4.19], [8.402, 8.008, 10.005], [3.438, 8.195, 0.314], [2.188, 2.941, 1.414], [3.834, 0.918, 6.527], [4.274, 3.728, 3.904], [1.322, 5.819, 1.409], [2.974, 2.827, 9.688], [1.149, 9.441, 8.552], [1.143, 0.976, 7.604], [3.611, 8.684, 4.147], [10.577, 3.899, 3.134], [9.449, 10.321, 8.561], [0.26, 3.469, 8.647], [0.866, 0.748, 10.386], [6.707, 10.357, 7.604], [7.183, 4.525, 3.334], [6.558, 7.232, 0.901], [1.816, 3.375, 5.928], [4.429, 5.431, 1.365], [10.87, 3.222, 0.428], [9.36, 7.036, 1.891], [4.245, 0.847, 3.516], [3.694, 10.627, 9.061], [1.626, 1.638, 3.48], [5.503, 7.289, 9.339], [3.395, 0.063, 0.961], [8.924, 6.58, 4.617], [6.048, 4.689, 9.913], [10.566, 5.204, 6.347], [4.766, 2.427, 1.286], [9.064, 0.28, 5.554], [3.433, 5.79, 9.923], [6.649, 1.77, 4.579], [0.539, 8.618, 10.92], [6.504, 10.073, 10.32], [1.55, 10.478, 5.319], [1.147, 7.669, 5.416], [7.326, 4.067, 6.115], [2.139, 5.858, 7.519], [5.776, 9.791, 1.929], [8.447, 5.036, 8.538], [7.099, 1.175, 1.928], [4.749, 3.785, 7.511], [6.772, 9.315, 4.901], [10.372, 9.188, 4.006], [5.773, 6.78, 3.808], [9.445, 7.976, 6.889], [6.373, 6.545, 6.697], [0.07, 6.365, 9.392], [1.607, 9.235, 2.443], [8.777, 9.831, 1.293], [8.807, 1.45, 10.587], [5.861, 1.755, 9.544], [8.309, 2.267, 8.004], [10.376, 2.529, 5.531], [4.039, 6.114, 5.788]]}}, "structure_relaxed_by_dft": {"cubic_cell_side_angstrom": 10.926, "positions_angstrom": {"Ga": [[1.353, 2.551, 10.418], [0.614, 2.548, 7.007], [0.122, 0.101, 8.787], [0.305, 4.152, 4.846], [0.484, 5.255, 7.989], [2.227, 6.16, 5.712], [8.785, 0.744, 1.315], [7.384, 8.855, 0.486], [1.768, 8.997, 4.255], [10.232, 7.694, 5.133], [0.422, 2.495, 2.217], [4.758, 6.812, 0.103], [3.16, 1.493, 2.148]], "In": [[10.785, 0.419, 4.442], [5.705, 4.992, 4.979], [9.282, 3.372, 9.805], [2.6, 10.156, 7.083], [8.379, 5.894, 6.554], [8.165, 9.582, 6.408], [6.681, 3.659, 8.155], [5.29, 9.221, 8.64], [6.131, 2.901, 2.814], [7.66, 0.53, 9.031], [10.182, 8.281, 9.009], [10.248, 5.2, 1.5], [3.809, 9.187, 2.184], [6.247, 10.862, 3.696], [2.207, 9.956, 10.47], [7.55, 6.123, 10.135], [4.338, 3.918, 10.763], [3.282, 2.101, 4.967], [4.132, 1.78, 8.287], [7.533, 6.536, 2.871], [10.527, 8.76, 1.884], [1.736, 6.81, 10.614], [5.507, 0.601, 0.471], [5.187, 7.974, 5.4], [2.852, 4.865, 2.581], [4.349, 5.92, 7.933], [8.249, 2.214, 5.767]], "O": [[4.018, 8.58, 7.088], [10.193, 1.036, 2.457], [8.601, 4.705, 0.351], [1.631, 5.344, 4.17], [8.378, 8.002, 9.981], [3.439, 8.183, 0.324], [2.191, 2.961, 1.4], [3.852, 0.886, 6.5], [4.26, 3.704, 3.88], [1.314, 5.812, 1.411], [2.971, 2.801, 9.663], [1.138, 9.405, 8.53], [1.183, 0.977, 7.612], [3.611, 8.688, 4.159], [10.529, 3.894, 3.131], [9.414, 10.303, 8.5], [0.268, 3.45, 8.649], [0.856, 0.732, 10.39], [6.666, 10.346, 7.567], [7.183, 4.519, 3.323], [6.545, 7.204, 0.911], [1.83, 3.367, 5.907], [4.429, 5.404, 1.372], [10.832, 3.229, 0.434], [9.342, 7.03, 1.899], [4.251, 0.809, 3.5], [3.684, 10.605, 9.048], [1.638, 1.64, 3.476], [5.5, 7.271, 9.326], [3.402, 0.062, 0.955], [8.88, 6.584, 4.61], [6.017, 4.688, 9.866], [10.533, 5.191, 6.334], [4.761, 2.422, 1.277], [9.001, 0.272, 5.492], [3.411, 5.769, 9.908], [6.616, 1.782, 4.574], [0.533, 8.6, 10.895], [6.496, 10.064, 10.282], [1.542, 10.483, 5.315], [1.149, 7.663, 5.425], [7.303, 4.067, 6.102], [2.134, 5.853, 7.521], [5.805, 9.755, 1.909], [8.438, 5.021, 8.521], [7.088, 1.184, 1.918], [4.719, 3.768, 7.48], [6.772, 9.277, 4.881], [10.373, 9.174, 3.995], [5.742, 6.766, 3.794], [9.431, 7.948, 6.891], [6.363, 6.556, 6.706], [0.044, 6.335, 9.397], [1.624, 9.216, 2.425], [8.769, 9.807, 1.296], [8.792, 1.448, 10.549], [5.854, 1.772, 9.508], [8.303, 2.263, 7.973], [10.355, 2.509, 5.525], [4.038, 6.09, 5.778]]}}, "run_times": ["melt and quench on the learned potential PET-MAD-S 1.6, 6 runs (100 atoms): 5,705 to 9,880 s each on 4 vCPUs (AMD EPYC, Intel Xeon).", "r²SCAN+rVV10 relaxation in VASP, 6 runs (100 atoms): 1,916 to 5,746 s each on 16 vCPUs (AMD EPYC, Intel Xeon).", "r²SCAN response to a field in VASP, 4 runs (100 atoms): 1,601 to 3,442 s each on 16 vCPUs (AMD EPYC, Intel Xeon).", "r²SCAN+rVV10 force constants in VASP, 4 runs (100 atoms): 1,294 to 2,213 s each on 16 vCPUs (AMD EPYC, Intel Xeon).", "r²SCAN+rVV10 elastic constants in VASP, 6 runs (100 atoms): 2,429 to 3,262 s each on 16 vCPUs (AMD EPYC, Intel Xeon).", "HSE06 levels in VASP, 4 runs (100 atoms): 284 to 384 s each on 16 vCPUs (AMD EPYC, Intel Xeon).", "r²SCAN optical spectrum in VASP, 4 runs (100 atoms): 1,127 to 3,348 s each on 16 vCPUs (AMD EPYC, Intel Xeon)."]}